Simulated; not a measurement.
{"formula": "Sc6Mg5Sn", "space_group": "Cmmm", "property": "Bader charges", "method": {"name": "r²SCAN, with Bader's analysis of an all-electron density by linearised augmented plane waves (LAPW), on the structure that was relaxed by PAW", "program": "The DFT code, after a first analysis in the DFT code", "known_error": "LAPW is used since a first analysis by PAW showed a very flat density between the atoms. There a small change of the density can create, remove or multiply the electrons outside the atoms, and the DFT code warns that even a small error or strain can change an atom's charge by over 1 e. We give no figure for LAPW's own error, and these values are for one functional, one volume and one k-mesh, and for its default basis. A larger basis can still change or remove a faint maximum."}, "notes": ["Sites are numbered by element in the order of the structure's list, and are given only where an element's atoms differ by 0.05 e or more.", "A Bader charge is not an oxidation state: in a salt it's usually smaller, and in an alloy it also counts how the atoms share the space.", "Our own script averages the atoms' charges, and gives any maximum of the density on a bond between two like atoms of a non-metal or metalloid to those atoms.", "Electrons between the atoms, as in an electride, count as an atom's unless the density has a maximum there.", "The values leave out spin–orbit coupling."], "caution": "The crystal's structure or ground state is in some doubt; see the notes after the results.", "structure": {"cell": {"a": 5.077, "b": 15.25, "c": 7.081}, "sites": [["Sc", "4k", 0, 0, 0.2512], ["Sc", "8n", 0, 0.3335, 0.2487], ["Mg", "2b", 0.5, 0, 0], ["Mg", "4i", 0, 0.166, 0], ["Mg", "4j", 0, 0.1716, 0.5], ["Sn", "2c", 0.5, 0, 0.5]], "relaxed_in": "r²SCAN", "starting_structure": "a calculated one from the Alexandria database"}, "values": {"mean_charges_e": {"Sc": 0.99, "Mg": -0.65, "Sn": -2.71}, "charges_of_unlike_sites_e": {"Sc1": 1.02, "Sc2": 0.97, "Mg1": -1.1, "Mg2": -0.23, "Mg3": -0.83}, "mean_basin_volumes_Å3": {"Sc": 17.2, "Mg": 25.2, "Sn": 45.0}}, "ground_state": {"method": "r²SCAN", "program": "dft", "energy_above_hull_meV_per_atom": 15, "magnetic_order": "antiferromagnetic", "kind_of_order_is_decided_in_this_method": false}, "notes_on_the_results": {"notes": ["LAPW finds no maxima of the density that belong to no atom, but a small change of the density could create some.", "A run by PAW on the same build, with a cutoff of 700 eV, has no electrons outside the atoms, and the same charges within 0.04 e.", "The LAPW run was spin-polarised, and its cell of 24 atoms ended with an absolute magnetisation of 5.08 μB, for the first analysis's 5.01.", "The remaining notes are on the crystal's structure and ground state.", "DFT often gives a metal weak moments that the real one lacks, so this one's may not be real.", "In its magnetic order, a distortion strains the crystal by up to 1.4% and shifts atoms by up to 0.02 Å, which is averaged out in the structure that is given."]}, "run_times": {"this_property": ["r²SCAN single point with Bader charges (24 atoms, 192 k-points, spin-polarised): 1.9 min on 16 vCPUs (AMD EPYC).", "r²SCAN all-electron LAPW single point with Bader charges (24 atoms, 192 k-points, spin-polarised): 3.5 min on 16 vCPUs (Intel Xeon).", "r²SCAN single point with Bader charges (24 atoms, 192 k-points, spin-polarised, 700 eV cutoff): 8.8 min on 4 vCPUs (Intel Xeon).", "Together these used 2.0 vCPU-hours."]}}